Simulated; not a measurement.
{"formula": "Ti2TaCo3", "space_group": "P4/mmm", "property": "orbital make-up of the electronic states", "method": {"name": "r²SCAN, with Löwdin's projections of the states", "program": "our DFT code", "known_error": "In our tests on 61 crystals, our DFT code and VASP agreed within 0.05 eV on a centre and 1 point on a share nine times in ten, but another choice of orbitals often changes a share by 10 to 60% of itself, and typically moves a centre by 0.1 eV, or by 0.3 for an early metal's d and 0.7 for a metal's p."}, "notes": ["Our DFT code projects the states on free atoms' orbitals, made orthogonal by Löwdin's method, and our own script averages over energy, so counts and shares are approximate.", "A shell's centre is the mean energy of the middle 80% of its filled states, over all its element's atoms, and its marks are the means around their 10% and 90% points. Its count includes its share of the bonds, so a formally empty shell has one too.", "Energies are from the Fermi level, and states are counted down to −12 eV, or −17 for Ti 3d and Ta 5d. A shell may have gaps between its marks, so its centre is a mean and needn't be a level. Weight in a distant band can pull a mark far out, and the centre too.", "Densities of states are of both spins, and are converged to about 5%, except beside narrow peaks and in dips. Those at the Fermi level are averaged over about 0.1 eV, so beside a steep edge they take in its tail.", "The rest of the states lies in shells that aren't named, such as most elements' outer s, or in no orbital, as between the atoms. Most metals' empty p shells aren't projected on, so their neighbours' counts and shares take in part of that weight.", "These states are calculated without spin–orbit coupling, which would split Ta 5d.", "The remaining notes are on the crystal's structure and ground state.", "r²SCAN puts the magnetic metals Cr, Fe and Co too low in energy beside many of their compounds, so one that has been made can seem unstable, most of all where that element is among its competing phases.", "r²SCAN can give a metal moments that are too large, or that the real one lacks, and can choose the wrong order."], "values": {"filled_shells": {"Ti 3d": {"electrons_per_atom": 2.9, "centre_eV": -2.31, "lower_mark_eV": -4.2, "upper_mark_eV": -0.5}, "Ta 5d": {"electrons_per_atom": 4.2, "centre_eV": -2.71, "lower_mark_eV": -4.9, "upper_mark_eV": -0.5}, "Co 3d": {"electrons_per_atom": 7.7, "centre_eV": -2.7, "lower_mark_eV": -4.2, "upper_mark_eV": -1.4}}, "states_at_the_fermi_level_per_eV_per_atom": 0.62, "mean_states_per_eV_per_atom_in_ranges_from_the_fermi_level": {"−1.5 to 0 eV": 0.72, "−0.3 to 0 eV": 0.57, "0 to 0.3 eV": 0.57, "0 to 1.5 eV": 1.18}, "shares_at_the_fermi_level_percent": {"Ti 3d": 40, "Ta 5d": 26, "Co 3d": 20, "the rest": 14}, "states_at_the_fermi_level_per_eV_per_atom_of_its_element": {"Ti 3d": 0.75, "Ta 5d": 0.96, "Co 3d": 0.24}}, "structure": {"cell": {"a": 3.015, "c": 9.06}, "sites": [["Ti", "2g", 0, 0, 0.3364], ["Ta", "1a", 0, 0, 0], ["Co", "1d", 0.5, 0.5, 0.5], ["Co", "2h", 0.5, 0.5, 0.1742]], "relaxed_in": "r²SCAN", "starting_structure": "a calculated one from the Alexandria database"}, "ground_state": {"method": "r²SCAN", "program": "our DFT code", "energy_above_hull_meV_per_atom": 6, "magnetic_order": "ferromagnetic"}, "notes_on_the_results": {"notes": ["Within 1.5 eV of the Fermi level the density of states, per eV and atom and averaged over about 0.1 eV, is highest (2.55) at +1.25 eV. Within 1.5 eV of the Fermi level it is lowest (0.52) at −0.35 eV."]}, "run_times": {"this_property": ["Our DFT code, r²SCAN single point with density of states (6 atoms, 576 k-points, 3,872-point k-mesh for the density of states, spin-polarised): 25 s on 16 vCPUs (AMD EPYC)."]}}